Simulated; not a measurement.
{"series": "AlN with n Ca on cation sites and n Si on cation sites, in a cell of 48 formula units, as a film at +3% strain", "what_changes": "the number n", "about": "These values are gathered from the members' own records, and the series may have further members that aren't given here. A pair of members is compared in the methods that have both. The methods disagree on it if two put it in opposite orders, each by more than any stated margin, and it's otherwise too close to tell if one is within that margin. Signs are counted likewise. A percentage is null where the mean size is within the margin. Agreement between methods doesn't show that they're right.", "quantities": [{"quantity": "the wurtzite phase's gap, in eV", "methods_and_checks": ["DFT, from structures that the learned potential PET-MAD proposed. Each semilocal functional has its own relaxations, and any other method is a single point on those of r²SCAN+rVV10. A film is a bulk cell, strained from its own composition's stress-free wurtzite phase. The gap counts a defect's level. The nearest checks against measurements follow. The HSE06 gap, against AlScN, AlBN, AlYN and ZnMgO films: 12% off on 13 values (mark 10%); the changes are 39% off; 7 of 8 go the right way. This missed our marks."], "members": [{"member": "n = 0 (Al48N48)", "r²SCAN+rVV10": 4.26, "r²SCAN": 4.27, "PBEsol": 3.51, "LDA": 3.8, "HSE06": 4.99, "G₀W₀@r²SCAN": 5.73}, {"member": "n = 4 (Al40Ca4Si4N48)", "r²SCAN+rVV10": 3.33, "r²SCAN": 3.33, "PBEsol": 2.72, "LDA": 2.94, "HSE06": 4.11}, {"member": "n = 8 (Al32Ca8Si8N48)", "r²SCAN+rVV10": 2.65, "r²SCAN": 2.65, "PBEsol": 2.12, "LDA": 2.32, "HSE06": 3.41}], "agreement": {"margin": 0.03, "all methods": {"on_each_member's_sign": {"agree": 3, "disagree": 0}, "on_each_pair's_order": {"agree": 3, "disagree": 0}}, "r²SCAN against r²SCAN+rVV10": {"on_each_member's_sign": {"agree": 3, "disagree": 0}, "on_each_pair's_order": {"agree": 3, "disagree": 0}, "mean_difference": 0.00333, "mean_absolute_difference_as_percent_of_the_mean_size": 0.1, "mean_absolute_difference_in_changes_between_members_as_percent_of_their_mean_size": 0.6}, "PBEsol against r²SCAN+rVV10": {"on_each_member's_sign": {"agree": 3, "disagree": 0}, "on_each_pair's_order": {"agree": 3, "disagree": 0}, "mean_difference": -0.63, "mean_absolute_difference_as_percent_of_the_mean_size": 18.5, "mean_absolute_difference_in_changes_between_members_as_percent_of_their_mean_size": 13.7}, "LDA against r²SCAN+rVV10": {"on_each_member's_sign": {"agree": 3, "disagree": 0}, "on_each_pair's_order": {"agree": 3, "disagree": 0}, "mean_difference": -0.393, "mean_absolute_difference_as_percent_of_the_mean_size": 11.5, "mean_absolute_difference_in_changes_between_members_as_percent_of_their_mean_size": 8.1}, "HSE06 against r²SCAN+rVV10": {"on_each_member's_sign": {"agree": 3, "disagree": 0}, "on_each_pair's_order": {"agree": 3, "disagree": 0}, "mean_difference": 0.757, "mean_absolute_difference_as_percent_of_the_mean_size": 22.2, "mean_absolute_difference_in_changes_between_members_as_percent_of_their_mean_size": 3.1}}}, {"quantity": "the barrier to uniform reversal by the layered hexagonal structure, in meV per formula unit", "methods_and_checks": ["DFT, from structures that the learned potential PET-MAD proposed. Each semilocal functional has its own relaxations, and any other method is a single point on those of r²SCAN+rVV10. A film is a bulk cell, strained from its own composition's stress-free wurtzite phase. A barrier is its top over the starting state, so it leaves out the larger climb from any lower structure on the way. Barriers have no measured values. The nearest checks against measurements follow, for r²SCAN+rVV10. The steepest slope of a uniform reversal's energy against its polarisation, in stress-free cells, against alloy films' coercive fields: 4.0 times as large on 9 values (mark 50%). This missed our marks. In clamped AlScN it's 6 times. Films switch by nuclei and moving walls. That slope's relative changes, against those of coercive fields: the changes are 39% off; 12 of 14 go the right way. This met our marks."], "members": [{"member": "n = 0 (Al48N48)", "r²SCAN+rVV10": 212.6, "r²SCAN": 221.2, "PBEsol": 183.5, "LDA": 182.8, "HSE06": 211.9, "RPA@r²SCAN": 219.0}, {"member": "n = 4 (Al40Ca4Si4N48)", "r²SCAN+rVV10": 253.8, "r²SCAN": 262.5, "PBEsol": 212.4, "LDA": 210.3, "HSE06": 252.5}, {"member": "n = 8 (Al32Ca8Si8N48)", "r²SCAN+rVV10": 312.3, "r²SCAN": 320.2, "PBEsol": 264.0, "LDA": 261.8, "HSE06": 313.9}], "agreement": {"margin": 2.0, "all methods": {"on_each_member's_sign": {"agree": 3, "disagree": 0}, "on_each_pair's_order": {"agree": 3, "disagree": 0}}, "r²SCAN against r²SCAN+rVV10": {"on_each_member's_sign": {"agree": 3, "disagree": 0}, "on_each_pair's_order": {"agree": 3, "disagree": 0}, "mean_difference": 8.4, "mean_absolute_difference_as_percent_of_the_mean_size": 3.2, "mean_absolute_difference_in_changes_between_members_as_percent_of_their_mean_size": 0.8}, "PBEsol against r²SCAN+rVV10": {"on_each_member's_sign": {"agree": 3, "disagree": 0}, "on_each_pair's_order": {"agree": 3, "disagree": 0}, "mean_difference": -39.6, "mean_absolute_difference_as_percent_of_the_mean_size": 15.3, "mean_absolute_difference_in_changes_between_members_as_percent_of_their_mean_size": 19.3}, "LDA against r²SCAN+rVV10": {"on_each_member's_sign": {"agree": 3, "disagree": 0}, "on_each_pair's_order": {"agree": 3, "disagree": 0}, "mean_difference": -41.3, "mean_absolute_difference_as_percent_of_the_mean_size": 15.9, "mean_absolute_difference_in_changes_between_members_as_percent_of_their_mean_size": 20.8}, "HSE06 against r²SCAN+rVV10": {"on_each_member's_sign": {"agree": 3, "disagree": 0}, "on_each_pair's_order": {"agree": 3, "disagree": 0}, "mean_difference": -0.133, "mean_absolute_difference_as_percent_of_the_mean_size": 0.5, "mean_absolute_difference_in_changes_between_members_as_percent_of_their_mean_size": 2.9}}}, {"quantity": "the barrier on the lowest free path found, in meV per formula unit", "methods_and_checks": ["DFT, from structures that the learned potential PET-MAD proposed. Each semilocal functional has its own relaxations, and any other method is a single point on those of r²SCAN+rVV10. A film is a bulk cell, strained from its own composition's stress-free wurtzite phase. A barrier is its top over the starting state, so it leaves out the larger climb from any lower structure on the way. On a free path the rows of atoms needn't reverse in step, so its barrier depends on the cell's size. The main method is r²SCAN+rVV10. The other methods have only the saddle that is highest in the main one. Barriers have no measured values. The nearest checks against measurements follow, for r²SCAN+rVV10. The steepest slope of a uniform reversal's energy against its polarisation, in stress-free cells, against alloy films' coercive fields: 4.0 times as large on 9 values (mark 50%). This missed our marks. In clamped AlScN it's 6 times. Films switch by nuclei and moving walls. That slope's relative changes, against those of coercive fields: the changes are 39% off; 12 of 14 go the right way. This met our marks."], "members": [{"member": "n = 0 (Al48N48)", "r²SCAN+rVV10": 81.3, "r²SCAN": 78.8, "PBEsol": 78.1, "LDA": 80.9, "HSE06": 79.1}, {"member": "n = 4 (Al40Ca4Si4N48)", "r²SCAN+rVV10": 69.0, "r²SCAN": 66.9, "PBEsol": 65.3, "LDA": 67.4, "HSE06": 66.7}, {"member": "n = 8 (Al32Ca8Si8N48)", "r²SCAN+rVV10": 58.2, "r²SCAN": 56.8, "PBEsol": 54.8, "LDA": 56.0, "HSE06": 56.7}], "agreement": {"margin": 2.0, "all methods": {"on_each_member's_sign": {"agree": 3, "disagree": 0}, "on_each_pair's_order": {"agree": 3, "disagree": 0}}, "r²SCAN against r²SCAN+rVV10": {"on_each_member's_sign": {"agree": 3, "disagree": 0}, "on_each_pair's_order": {"agree": 3, "disagree": 0}, "mean_difference": -2.0, "mean_absolute_difference_as_percent_of_the_mean_size": 2.9, "mean_absolute_difference_in_changes_between_members_as_percent_of_their_mean_size": 4.8}, "PBEsol against r²SCAN+rVV10": {"on_each_member's_sign": {"agree": 3, "disagree": 0}, "on_each_pair's_order": {"agree": 3, "disagree": 0}, "mean_difference": -3.43, "mean_absolute_difference_as_percent_of_the_mean_size": 4.9, "mean_absolute_difference_in_changes_between_members_as_percent_of_their_mean_size": 2.2}, "LDA against r²SCAN+rVV10": {"on_each_member's_sign": {"agree": 3, "disagree": 0}, "on_each_pair's_order": {"agree": 3, "disagree": 0}, "mean_difference": -1.4, "mean_absolute_difference_as_percent_of_the_mean_size": 2.0, "mean_absolute_difference_in_changes_between_members_as_percent_of_their_mean_size": 7.8}, "HSE06 against r²SCAN+rVV10": {"on_each_member's_sign": {"agree": 3, "disagree": 0}, "on_each_pair's_order": {"agree": 3, "disagree": 0}, "mean_difference": -2.0, "mean_absolute_difference_as_percent_of_the_mean_size": 2.9, "mean_absolute_difference_in_changes_between_members_as_percent_of_their_mean_size": 3.5}}}, {"quantity": "the polarisation that reverses by the layered hexagonal structure, in μC/cm²", "methods_and_checks": ["DFT, from structures that the learned potential PET-MAD proposed. Each semilocal functional has its own relaxations, and any other method is a single point on those of r²SCAN+rVV10. A film is a bulk cell, strained from its own composition's stress-free wurtzite phase. The nearest checks against measurements follow, for r²SCAN+rVV10. The polarisation, against the remanent one of AlScN, AlBN, AlYN, AlGdN, GaScN and ZnMgO films: 7% off on 15 values (mark 10%); the changes are 37% off; 6 of 6 go the right way. This met our marks."], "members": [{"member": "n = 0 (Al48N48)", "r²SCAN+rVV10": 121.0, "r²SCAN": 120.8, "PBEsol": 119.1, "LDA": 120.9}, {"member": "n = 4 (Al40Ca4Si4N48)", "r²SCAN+rVV10": 118.7, "r²SCAN": 118.8, "PBEsol": 117.0, "LDA": 118.5}, {"member": "n = 8 (Al32Ca8Si8N48)", "r²SCAN+rVV10": 114.6, "r²SCAN": 114.6, "PBEsol": 113.0, "LDA": 114.4}], "agreement": {"margin": 0.3, "all methods": {"on_each_member's_sign": {"agree": 3, "disagree": 0}, "on_each_pair's_order": {"agree": 3, "disagree": 0}}, "r²SCAN against r²SCAN+rVV10": {"on_each_member's_sign": {"agree": 3, "disagree": 0}, "on_each_pair's_order": {"agree": 3, "disagree": 0}, "mean_difference": -0.0333, "mean_absolute_difference_as_percent_of_the_mean_size": 0.1, "mean_absolute_difference_in_changes_between_members_as_percent_of_their_mean_size": 4.7}, "PBEsol against r²SCAN+rVV10": {"on_each_member's_sign": {"agree": 3, "disagree": 0}, "on_each_pair's_order": {"agree": 3, "disagree": 0}, "mean_difference": -1.73, "mean_absolute_difference_as_percent_of_the_mean_size": 1.5, "mean_absolute_difference_in_changes_between_members_as_percent_of_their_mean_size": 4.7}, "LDA against r²SCAN+rVV10": {"on_each_member's_sign": {"agree": 3, "disagree": 0}, "on_each_pair's_order": {"agree": 3, "disagree": 0}, "mean_difference": -0.167, "mean_absolute_difference_as_percent_of_the_mean_size": 0.1, "mean_absolute_difference_in_changes_between_members_as_percent_of_their_mean_size": 1.6}}}]}